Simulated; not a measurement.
{"formula": "Cu2GeO4", "space_group": "I4_1/amd", "property": "lattice thermal conductivity", "of": {"temperature_K": 600}, "method": {"name": "the phonons' Boltzmann equation with three-phonon, four-phonon and isotope scattering but none by spins, and wave-like tunnelling between branches, on forces from r²SCAN", "program": "The DFT code, phono3py 4.13 and FourPhonon 1.3, with our own scripts for the force constants", "known_error": "In our test of r²SCAN near 300 K on 44 crystals that are bonded in three dimensions, it lay typically 13% above single crystals' measured values and 50% above polycrystals', and one in ten was off by a factor of 2. None of those was a metal or a magnet, or held hydrogen."}, "notes": ["The crystal is taken as perfectly ordered, and any mixing of its elements on one kind of site, as in a solid solution, would usually lower the conductivity, and greatly if their masses differ widely.", "The conductivity is a mean over directions, for the perfect lattice as it is at 0 K, whether or not that survives to this temperature.", "The force constants were fitted to the forces in 38 randomly displaced supercells, with Born charges found by perturbation theory with PBEsol+U, on the crystal as relaxed in that.", "The strongest bonds set the cubic forces' share, which says little of a loosely held atom.", "The carriers' medians are weighted by the heat that each mode carries, and that of the free path needn't be the product of the other two. These medians follow whichever modes still carry the heat, so more scattering can raise them.", "The carriers' speed along a direction is only its part that way, and the figures that name no direction are of the mean.", "Branches are counted from the lowest at each wavevector.", "The phonons' mesh has 490 wavevectors, and a listed mode's share of the heat is that of all its equivalent wavevectors together. The modes nearest Γ also stand for the longer waves that the mesh misses, so their shares, and those of the lowest frequencies, depend on the mesh. The four-phonon rates are sampled at random, so the lifetime and share of a mode that is scattered mostly that way can be far off.", "Tunnelling between branches is in the conductivity, and is left out of the shares of the heat and of the medians. Tunnelling isn't calculated again for any figure in grains, with one isotope or without four-phonon scattering.", "The grains' walls are taken to scatter every phonon.", "The heat capacity and the diffusivity too are the vibrations' alone.", "Wavevectors q are in the reciprocal axes of the conventional cell.", "The remaining notes are on the crystal's structure and ground state.", "r²SCAN can choose the wrong magnetic order, or give one to a crystal that really has none."], "caution": "The crystal's structure or ground state is in some doubt; see the notes after the results.", "values": {"conductivity_W_per_m_K": 9.1, "conductivity_by_axis_W_per_m_K": {"a": 12, "b": 12, "c": 2.8}, "isotopically_pure_conductivity_W_per_m_K": 9.2, "conductivity_in_100_nm_grains_W_per_m_K": 6.6, "lattice_thermal_diffusivity_mm2_per_s": 2.6, "isochoric_heat_capacity_MJ_per_m3_K": 3.53, "heat_carriers": {"median_free_path_nm": 28, "median_speed_km_per_s": 3.2, "median_lifetime_ps": 8.0, "percent_of_heat_capacity_that_carries_half_the_heat": 1.1}, "heat_carriers_along_the_best_direction": {"median_speed_km_per_s": 2.8, "median_lifetime_ps": 7.5, "percent_of_heat_capacity_that_carries_half_the_heat": 0.73}, "heat_carriers_along_the_worst_direction": {"median_speed_km_per_s": 1.8, "median_lifetime_ps": 10, "percent_of_heat_capacity_that_carries_half_the_heat": 0.33}, "frequency_below_which_heat_is_carried_cm-1": {"50%": 81, "90%": 208}, "percent_of_heat_by_frequency_cm-1": {"0 to 50": 16, "50 to 100": 46, "100 to 150": 15, "150 to 200": 12, "200 to 250": 3, "250 to 300": 2, "300 to 350": 2, "over 350": 4}, "percent_of_heat_by_branch": {"1": 14, "2": 26, "3": 24, "4": 2, "5": 2, "6": 2, "7 to 42": 29}, "modes_that_carry_the_most_heat": [{"branch": 3, "at": "q = (1/7, 0, 1/5)", "equivalent_wavevectors": 8, "frequency_cm-1": 70, "speed_km_per_s": 6.9, "lifetime_ps": 16, "percent_of_heat": 6.6}, {"branch": 3, "at": "q = (1/7, 0, 0)", "equivalent_wavevectors": 4, "frequency_cm-1": 66, "speed_km_per_s": 7.4, "lifetime_ps": 18, "percent_of_heat": 5.3}, {"branch": 2, "at": "q = (1/7, 0, 0)", "equivalent_wavevectors": 4, "frequency_cm-1": 30, "speed_km_per_s": 3.5, "lifetime_ps": 58, "percent_of_heat": 3.7}, {"branch": 2, "at": "q = (1/7, 1/7, 1/5)", "equivalent_wavevectors": 8, "frequency_cm-1": 56, "speed_km_per_s": 4.0, "lifetime_ps": 25, "percent_of_heat": 3.1}, {"branch": 2, "at": "q = (1/7, 0, 1/5)", "equivalent_wavevectors": 8, "frequency_cm-1": 35, "speed_km_per_s": 3.2, "lifetime_ps": 35, "percent_of_heat": 2.9}, {"branch": 2, "at": "q = (1/7, 1/7, 0)", "equivalent_wavevectors": 4, "frequency_cm-1": 53, "speed_km_per_s": 4.2, "lifetime_ps": 34, "percent_of_heat": 2.6}, {"branch": 3, "at": "q = (1/7, 1/7, 1/5)", "equivalent_wavevectors": 8, "frequency_cm-1": 89, "speed_km_per_s": 6.0, "lifetime_ps": 9.3, "percent_of_heat": 2.6}, {"branch": 2, "at": "q = (2/7, 1/7, 1/5)", "equivalent_wavevectors": 16, "frequency_cm-1": 77, "speed_km_per_s": 3.9, "lifetime_ps": 11, "percent_of_heat": 2.2}], "heat_capacity_weighted_anharmonic_linewidth_percent_of_frequency": 2.4, "cubic_forces_at_classical_thermal_displacements_percent_of_harmonic": 25, "four_phonon_percent_of_heat_carrying_phonons_scattering": 15, "tunnelling_percent_of_conductivity": 7}, "structure": {"origin_choice": 2, "cell": {"a": 5.556, "c": 9.809}, "sites": [["Cu", "8c", 0, 0, 0], ["Ge", "4b", 0, 0.25, 0.375], ["O", "16h", 0, 0.0094, 0.73]], "relaxed_in": "r²SCAN", "starting_structure": "a calculated one from the Materials Project"}, "ground_state": {"method": "r²SCAN", "program": "dft", "energy_above_hull_meV_per_atom": 42, "magnetic_order": "antiferromagnetic"}, "notes_on_the_results": {"notes": ["The forces are those of the antiferromagnetic state that was calculated, at 0 K. Its spins then have less symmetry than the crystal, so the fit averages the force constants over their domains, and misses the harmonic forces by 1.7%. Heat that the spins carry is left out, and so is their scattering of phonons. That scattering would lower the lattice's part, above all where the spins are disordered. In our test at 300 K, MnF₂, MnO and MnTe, and NiO and Fe₂O₃ with a U, came out at 0.7 to 1.4 times their measured conductivities, but Cr₂O₃ at 3.4 times.", "The conductivity would be 19% higher without four-phonon scattering, and 1% lower in the relaxation-time approximation.", "Our own correction for the longest sound waves, which phono3py's mesh samples poorly, gives 12% of the conductivity.", "A separate calculation of its harmonic spectrum, by frozen waves, found no imaginary mode at its own wavevectors.", "The remaining notes are on the crystal's structure and ground state.", "Without a U, the gap in r²SCAN of a compound with moments on an open d shell can be several times too narrow."]}, "run_times": {"this_property": ["Drawing of randomly displaced supercells: 2 s on 4 vCPUs (Intel Xeon).", "r²SCAN single point, 42 runs (spin-polarised): from 84 s (84 atoms, 2×2×2 k-mesh) to 22 min (140 atoms, 12 k-points) on 16 vCPUs, summing to 4.3 h.", "PBEsol+U single point, 2 runs (28 atoms, 32 k-points, spin-polarised): 14 to 17 s each on 4 vCPUs (AMD EPYC).", "PBEsol+U single point (28 atoms, 128 k-points, spin-polarised): 68 s on 16 vCPUs (AMD EPYC).", "PBEsol+U search for the lowest filling of the orbitals (28 atoms, 8 k-points, spin-polarised, light settings): 16 s on 4 vCPUs (AMD EPYC).", "PBEsol+U relaxation (28 atoms, 32 k-points, spin-polarised, 10 steps): 79 s on 16 vCPUs (AMD EPYC).", "PBEsol+U single point with band energies, 3 runs (28 atoms, 128 k-points, spin-polarised): from 1.9 min (bands at 47 k-points) to 2.4 min (bands at 54 k-points) on 16 vCPUs, summing to 6.3 min.", "PBEsol+U DFPT permittivity and Born charges with their ground state (28 atoms, 60 k-points, 160-point k-mesh for the field's response in a reduced basis, spin-polarised): 12 min on 16 vCPUs (AMD EPYC).", "phono3py and FourPhonon, phonon Boltzmann transport with three-phonon scattering and randomly sampled four-phonon processes, after a fit of force constants to given forces (14 atoms, 490 three-phonon q-points): 2.8 min on 16 vCPUs (AMD EPYC).", "Together these used 75 vCPU-hours."]}}